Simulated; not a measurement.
{"formula": "BaAl2(P2O7)2", "space_group": "P-1", "property": "point defect", "of": {"defect": "F on O's site", "site": ["O", "2i", 0.2259, 0.6382, 0.9772]}, "method": {"name": "HSE06 supercell at one k-point, with the atoms held where r²SCAN left them after a search in PBEsol, and corrected for its size", "program": "VASP 6.6.1, with our DFT code for the band gap and the permittivities, and pydefect 0.10.1 for the correction"}, "notes": ["Only the nearest neighbours are listed, so longer bonds may be left out.", "The remaining notes are on the crystal's structure and ground state.", "The gap in r²SCAN is typically 20 to 30% too narrow, by our tests."], "caution": "Some of these results are doubtful; see the notes after them.", "structure": {"cell": {"a": 6.041, "b": 6.088, "c": 7.778, "alpha": 96.59, "beta": 102.3, "gamma": 104.67}, "sites": [["Ba", "1a", 0, 0, 0], ["Al", "2i", 0.3775, 0.6907, 0.2293], ["P", "2i", 0.1808, 0.4648, 0.8073], ["P", "2i", 0.4881, 0.2444, 0.3372], ["O", "2i", 0.0747, 0.6762, 0.2627], ["O", "2i", 0.2259, 0.6382, 0.9772], ["O", "2i", 0.2464, 0.6144, 0.6593], ["O", "2i", 0.3238, 0.3692, 0.2371], ["O", "2i", 0.3328, 0.3001, 0.8288], ["O", "2i", 0.4293, 0.0077, 0.2225], ["O", "2i", 0.4789, 0.2409, 0.5271]], "relaxed_in": "r²SCAN", "starting_structure": "a guess, made by putting other elements into another crystal's structure, and relaxing or resizing it with learned potentials"}, "values": {"host_band_gap_eV": 7.47, "stable_charges": [1, -1], "transition_levels": [{"charges": "+1/-1", "above_valence_band_eV": 4.15, "below_conduction_band_eV": 3.33}]}, "ground_state": {"method": "r²SCAN", "program": "our DFT code", "energy_above_hull_meV_per_atom": 0, "magnetic_order": "none"}, "notes_on_the_results": {"notes": ["Charges from +1 to −1 were calculated, in a supercell of 84 atoms whose images lie 9.6 Å apart. There, at one mean-value k-point, away from Γ, VASP relaxed 13 defect structures with PBEsol, and then, with r²SCAN, the best at each charge that the defect held. A relaxation stops, often at its first step in the second functional, once it is predicted to gain under 4 meV more in the first or 8 meV in the second, and that gain is counted. One that runs out of steps may have up to 50 meV left. The size correction (after Kumagai and Oba) uses a static permittivity of 5.5 to 7.7 by axis. Of three sites it is on the one that is lowest at a charge of +1, by 0.05 and 0.20 eV in PBEsol. Its other charges were started only there, and on another site its levels may differ. Of the seven sites that O has, only three were calculated.", "VASP then ran HSE06 on three of the defect's structures and on the perfect cell, with the atoms held. Those are the states that were stable in r²SCAN or might become so, and the hybrid hasn't tested any other charge. The valence-band top is the perfect cell's highest level, moved by r²SCAN's step from its k-point to the true top, and the gap of 7.5 eV is HSE06's by our DFT code.", "As the Fermi level rises through the gap, the defect's charge goes from +1 to −1. (+1/−1) lies 4.15 eV above the valence-band top and 3.33 eV below the conduction-band bottom. It takes more than one electron at once (negative U), and there the charge 0 lies 0.56 eV higher.", "Counting from the valence-band top, the study from r²SCAN's energies, in the same gap, has (+1/−1) at 4.09 eV.", "At a charge of +1, it has 1 P at 1.60 Å, where O had 1 P at 1.52 Å and 1 Al at 1.93 Å (of which 1 Al is now 2.44 Å away), and lies 0.3 Å off the site. At a charge of −1, it has 1 Al at 1.76 Å and 1 Ba at 2.56 Å, where O had 1 P at 1.52 Å and 1 Al at 1.93 Å (of which 1 P is now 3.19 Å away), and one P atom has moved 1.5 Å away from the defect's site.", "HSE06 often makes so wide a gap too narrow, by a few tenths of an eV or, in the widest, by over 2 eV, so levels may lie further from one edge or both than is given, and one just inside the true gap may be missed."], "on_the_method": {"known_error": "Twenty donors' levels were 0.13 eV from measured ones on average, but the eight deeper than 0.1 eV were 0.3 off and the worst 1.2."}}, "run_times": {"this_property": ["Our DFT code, r²SCAN single point (21 atoms, 45 k-points): 14 s on 4 vCPUs (AMD EPYC).", "Our DFT code, HSE06 single point with band energies (21 atoms, 18 k-points, bands at 2 k-points): 75 s on 16 vCPUs (AMD EPYC).", "Our DFT code, r²SCAN single point with band energies (21 atoms, 80 k-points, bands at 4 k-points): 8 s on 16 vCPUs (AMD EPYC).", "Our DFT code, r²SCAN DFPT Γ-point phonons, permittivity and Born charges with their ground state (21 atoms, 45 k-points, further k-points of its own for the field's response): 46 s on 16 vCPUs (AMD EPYC).", "pydefect, finite-size charge corrections, 14 runs: 2 to 3 s each on 4 vCPUs (AMD EPYC), summing to 34 s.", "Its runs, timed or not, include those on the perfect crystal, and the semilocal search for the defect's structures."]}}